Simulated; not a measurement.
{"formula": "C4H12N6NiS2", "space_group": "P2_1/c", "property": "spin–orbit splittings at the band edges", "method": {"name": "r²SCAN with spin–orbit coupling", "program": "dft", "known_error": "In our tests on 11 semiconductors with no atom heavier than tellurium, r²SCAN's split-off energies were typically 5% under the measured ones (in Carrier and Wei, arXiv:cond-mat/0403409), while its gaps are usually too narrow, and its spin splittings have had only one test against measurement (Sakano et al., arXiv:1205.3005)."}, "notes": ["The bands, and so the gap, were made self-consistent with spin–orbit coupling, with no atom moved.", "The crystal has an inversion, which with time reversal keeps every level twofold, so no band's spins are split.", "Coordinates of k are in the reciprocal axes of the conventional cell."], "caution": "The crystal's structure or ground state is in some doubt; see the notes after the results.", "values": {"r²SCAN_gap_without_the_coupling_eV": 1.8, "r²SCAN_gap_with_the_coupling_eV": 1.77, "valence_top_at": "zone-boundary point k = (0, 0.5, 0.5)", "conduction_bottom_at": "zone-boundary point k = (0.5, 0, 0)", "valence_spin_splitting_meV": 0, "valence_spin_splitting_coefficient_α_eV_Å": 0, "conduction_spin_splitting_meV": 0, "conduction_spin_splitting_coefficient_α_eV_Å": 0}, "structure": {"cell": {"a": 9.842, "b": 4.55, "c": 11.903, "beta": 120.98}, "sites": [["Ni", "2a", 0, 0, 0], ["C", "4e", 0.2334, 0.1106, 0.705], ["C", "4e", 0.3761, 0.7382, 0.3843], ["N", "4e", 0.023, 0.7432, 0.3809], ["N", "4e", 0.1104, 0.0925, 0.7179], ["N", "4e", 0.3678, 0.532, 0.2889], ["H", "4e", 0.0645, 0.6223, 0.3304], ["H", "4e", 0.1084, 0.603, 0.9365], ["H", "4e", 0.2861, 0.5906, 0.8371], ["H", "4e", 0.36, 0.6294, 0.4586], ["H", "4e", 0.4649, 0.5039, 0.2819], ["H", "4e", 0.4932, 0.6622, 0.9323], ["S", "4e", 0.2335, 0.1829, 0.0803]], "relaxed_in": "r²SCAN+rVV10", "starting_structure": "a measured one from the Crystallography Open Database"}, "ground_state": {"method": "r²SCAN+rVV10", "program": "dft", "energy_above_hull_meV_per_atom": 178, "magnetic_order": "none"}, "notes_on_the_results": {"notes": ["Without the coupling, neither edge is a threefold level that lies clear of the other bands, so no split-off energy is given.", "The remaining notes are on the crystal's structure and ground state.", "In our tests on crystals of molecules, so narrow a gap in r²SCAN+rVV10 was typically 40 to 50% narrower than HSE06's."]}, "run_times": {"this_property": ["r²SCAN single point, 2 runs (50 atoms): 7 s (30 k-points) and 12 s (80 k-points) on 16 vCPUs (AMD EPYC).", "r²SCAN single point with band energies, 3 runs (50 atoms, 30 k-points): from 11 s (bands at 10 k-points) to 15 s (bands at 58 k-points) on 16 vCPUs (AMD EPYC), summing to 38 s.", "r²SCAN+SOC single point with band energies (50 atoms, 30 k-points, with a search for the band edges over many further k-points): 20 s on 16 vCPUs (AMD EPYC).", "Together these used 21 vCPU-minutes."]}}